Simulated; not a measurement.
{"formula": "FeZrSbO6", "space_group": "P312", "property": "refractive index and optical absorption", "method": {"name": "r²SCAN+U by independent particles, moved to HSE06's gap, without excitons, local fields, phonons or spin–orbit coupling", "program": "dft", "known_error": "We have no test on magnets, and in our tests on 54 other crystals with direct gaps over 1.2 eV, it missed the refractive index measured below the gap by 3% on average."}, "notes": ["In a magnet one shift for all transitions is crude, and those within an ion's own shell, which colour many such crystals, are missing. If p, d or f levels of Sb form a band edge, spin–orbit coupling mixes them, which can brighten a weak or forbidden transition, though not one that parity forbids.", "The onsets share the error of HSE06's gap. In our tests on 44 magnetic insulators of 3d metals, HSE06 missed the measured gap, mostly an edge of absorption, by 0.7 eV on average, and was usually too wide.", "The remaining notes are on the crystal's structure and ground state.", "In our tests on oxides, the gap in r²SCAN with a U missed measured ones by 0.5 eV on average, and was about as often too wide as too narrow.", "r²SCAN+U can choose the wrong magnetic order, or give one to a crystal that really has none."], "values": {"refractive_index_at_long_wavelengths": 2.08, "electronic_permittivity": 4.33, "refractive_index_at_589_nm": 2.14, "refractive_index_at_589_nm_by_polarisation": {"across c": 2.16, "along c": 2.11}, "birefringence_at_long_wavelengths": 0.053, "birefringence_at_589_nm": 0.054, "abbe_number": 24, "onset_of_direct_absorption_at_1_per_μm_eV": 3.79, "onset_above_band_gap_eV": 0.21, "onset_of_direct_absorption_at_10_per_μm_eV": 4.34, "direct_absorption_at_589_nm_per_μm": 0, "efficiency_of_an_ideal_solar_cell_0.5_μm_thick_by_direct_absorption_percent": 0.5}, "structure": {"cell": {"a": 5.119, "c": 4.589}, "sites": [["Fe", "1a", 0, 0, 0], ["Zr", "1d", "1/3", "2/3", 0.5], ["Sb", "1e", "2/3", "1/3", 0], ["O", "6l", 0.3395, 0.011, 0.2357]], "relaxed_in": "r²SCAN+U (U = 2.5 eV on Fe)", "starting_structure": "a calculated one, made by putting other elements into a structure from the Materials Project or the Crystallography Open Database and relaxing it with the learned potential PET-OMat"}, "ground_state": {"method": "r²SCAN+U", "program": "dft", "energy_above_hull_meV_per_atom": 53, "magnetic_order": "antiferromagnetic"}, "notes_on_the_results": {"notes": ["Every transition is moved up by 1.00 eV, which makes the least direct gap 3.58 eV, as in HSE06. That is also its band gap.", "The transition across r²SCAN+U's least direct gap is weak: its Kane energy 2|p|²/m is 0.02 eV, as a mean over polarisations (0.03 across c and 0.00 along c). No transition at that point up to 3.0 eV higher has a mean Kane energy of 1 eV.", "The polarisations' onsets lie close together: their spread, from where one reaches 1 per μm to where all do, is 0.06 eV.", "Up to 11 eV, the mean ε₂, smoothed, has a peak of 5.4 at 6.9 eV."]}, "run_times": {"this_property": ["HSE06 single point with band energies (18 atoms, 48 k-points, bands at 6 k-points, spin-polarised): 2.3 min on 16 vCPUs (Intel Xeon).", "r²SCAN+U single point with independent-particle optics, 2 runs (18 atoms, 256 k-points, spin-polarised): 23 s (1 k-point for the optics, 47 empty bands) and 8.7 min (69 empty bands) on 16 vCPUs (AMD EPYC).", "Together these used 3.0 vCPU-hours."]}}